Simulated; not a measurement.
{"formula": "Ti2V2Ir", "space_group": "I4/mmm", "property": "orbital make-up of the electronic states", "method": {"name": "r²SCAN, with Löwdin's projections of the states", "program": "our DFT code", "known_error": "In our tests on 61 crystals, our DFT code and VASP agreed within 0.05 eV on a centre and 1 point on a share nine times in ten, but another choice of orbitals often changes a share by 10 to 60% of itself, and typically moves a centre by 0.1 eV, or by 0.3 for an early metal's d and 0.7 for a metal's p."}, "notes": ["Our DFT code projects the states on free atoms' orbitals, made orthogonal by Löwdin's method, and our own script averages over energy, so counts and shares are approximate.", "A shell's centre is the mean energy of the middle 80% of its filled states, over all its element's atoms, and its marks are the means around their 10% and 90% points. Its count includes its share of the bonds, so a formally empty shell has one too.", "Energies are from the Fermi level, and states are counted down to −12 eV, or −17 for Ti 3d and V 3d. A shell may have gaps between its marks, so its centre is a mean and needn't be a level. Weight in a distant band can pull a mark far out, and the centre too.", "Densities of states are of both spins, and are converged to about 5%, except beside narrow peaks and in dips. Those at the Fermi level are averaged over about 0.1 eV, so beside a steep edge they take in its tail.", "The rest of the states lies in shells that aren't named, such as most elements' outer s, or in no orbital, as between the atoms. Most metals' empty p shells aren't projected on, so their neighbours' counts and shares take in part of that weight.", "These states are calculated without spin–orbit coupling, which would split Ir 5d."], "caution": "The crystal's structure or ground state is in some doubt; see the notes after the results.", "structure": {"cell": {"a": 3.076, "c": 15.436}, "sites": [["Ti", "4e", 0, 0, 0.3975], ["V", "4e", 0, 0, 0.206], ["Ir", "2a", 0, 0, 0]], "relaxed_in": "r²SCAN", "starting_structure": "a calculated one from the Alexandria database"}, "values": {"filled_shells": {"Ti 3d": {"electrons_per_atom": 2.9, "centre_eV": -2.03, "lower_mark_eV": -4.5, "upper_mark_eV": -0.4}, "V 3d": {"electrons_per_atom": 4.0, "centre_eV": -1.44, "lower_mark_eV": -2.8, "upper_mark_eV": -0.4}, "Ir 5d": {"electrons_per_atom": 8.0, "centre_eV": -3.71, "lower_mark_eV": -5.0, "upper_mark_eV": -2.0}}, "states_at_the_fermi_level_per_eV_per_atom": 0.8, "mean_states_per_eV_per_atom_in_ranges_from_the_fermi_level": {"−1.5 to 0 eV": 1.18, "−0.3 to 0 eV": 0.74, "0 to 0.3 eV": 0.99, "0 to 1.5 eV": 1.02}, "shares_at_the_fermi_level_percent": {"V 3d": 51, "Ti 3d": 32, "Ir 5d": 6, "the rest": 12}, "states_at_the_fermi_level_per_eV_per_atom_of_its_element": {"Ti 3d": 0.63, "V 3d": 1.02, "Ir 5d": 0.23}}, "ground_state": {"method": "r²SCAN", "program": "our DFT code", "energy_above_hull_meV_per_atom": 54, "magnetic_order": "antiferromagnetic"}, "notes_on_the_results": {"notes": ["Within 1.5 eV of the Fermi level the density of states, per eV and atom and averaged over about 0.1 eV, is highest (1.84) at +1.25 eV. Within 1.5 eV of the Fermi level it is lowest (0.55) at +0.45 eV.", "The remaining notes are on the crystal's structure and ground state.", "DFT often gives a metal weak moments that the real one lacks, so this one's may not be real.", "In its magnetic order, a distortion strains the crystal by up to 0.6%, which is averaged out in the structure that is given."]}, "run_times": {"this_property": ["Our DFT code, r²SCAN single point with density of states (10 atoms, 648 k-points, 3,840-point k-mesh for the density of states, spin-polarised): 77 s on 16 vCPUs (AMD EPYC)."]}}